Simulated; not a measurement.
{"formula": "SrS", "space_group": "Fm-3m", "property": "relaxed structure and ground state", "method": {"name": "RPBE", "program": "dft", "in_general": "The crystal is relaxed with density functional theory in a plane-wave PAW code, using RPBE, a GGA functional, with spin. DFT starts from a learned potential's guess (PET-MAD or PET-OMat) where that lies near the starting structure, and from the starting structure too where the guess goes far. A few collinear magnetic orders are tried wherever a moment survives, and the relaxation keeps the starting symmetry unless such an order lowers it. All this is at 0 K, for perfectly ordered crystals, without zero-point energy, spin–orbit coupling, a Hubbard U or long-range dispersion forces."}, "values": {"volume_Å3_per_atom": 28.88, "density_g_per_cm3": 3.44, "formation_energy_eV_per_atom": -2.086, "band_gap_eV": 2.73, "least_direct_gap_eV": 3.18, "magnetic_order": "none"}, "structure": {"cell": {"a": 6.136}, "sites": [["Sr", "4a", 0, 0, 0], ["S", "4b", 0.5, 0.5, 0.5]], "relaxed_in": "RPBE", "starting_structure": "a measured one from the Crystallography Open Database", "before_relaxation": {"space_group": "Fm-3m", "cell": {"a": 6.019}, "sites": [["Sr", "4a", 0, 0, 0], ["S", "4b", 0.5, 0.5, 0.5]]}}, "measured": ["Measured at an unlisted temperature: a = 6.019 Å (Rutt et al., Chemical Communications, 2006; COD 7101265). The relaxed volume is 6.0% larger."], "notes_on_the_results": {"notes": ["Relaxed SrS: space group Fm-3m, 2 atoms in the primitive cell, 28.88 Å³ per atom, 3.44 g/cm³", "Neighbours: Sr has 6 S at 3.07 Å [SrS₆ octahedron]. S has 6 Sr at 3.07 Å.", "Formation energy: −2.086 eV per atom, from fcc Sr (space group Fm-3m, ferromagnetic in RPBE, unlike the real metal) and orthorhombic S₈ (space group Fddd).", "Magnetism: no moments survive from a start with parallel spins.", "Band gap (RPBE): 2.73 eV, indirect, from Γ to X. The least direct gap is 3.18 eV, at X."]}, "run_times": {"this_calculation": ["RPBE single point, 2 runs (2 atoms): 1 s (6×6×6 k-mesh, spin-polarised) and 1 s (9×9×9 k-mesh) on 4 vCPUs (Intel Xeon).", "RPBE relaxation (2 atoms, 6×6×6 k-mesh, 5 steps): 2 s on 4 vCPUs (Intel Xeon).", "RPBE single point with band energies, 2 runs (2 atoms, 6×6×6 k-mesh): 1 s (bands at 46 k-points) and 1 s (bands at 6 k-points) on 4 vCPUs (Intel Xeon).", "Together these used 24 vCPU-seconds."]}}